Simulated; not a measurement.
{"material": "amorphous Si₆₀B₂₇N₁₃ at 2.103 g/cm³", "nominal_atomic_percent": {"B": 27.0, "N": 13.0, "Si": 60.0}, "how_its_cells_were_made": "Learned potentials (NEPs) cooled 6 melts of about 100 atoms (starting temperature 2500 to 3500 K) at 5.6 to 31 K/ps, at the stated density. Of several coolings of each, the amorphous one of lowest energy was annealed by the learned potential PET-MAD. The amorphous ones were 6 from NEP89. VASP, in r²SCAN+rVV10 without spin, then relaxed each glass's atoms at 0 K. Springs hindered gas molecules from forming while it was hot. The density is an input. So fast a quench leaves far more dangling bonds than a real film has, and the composition may really crystallise or unmix.", "cell": "Number 1 of 6. One cell's values scatter about the glass's.", "atoms_in_the_cell": {"B": 27, "N": 13, "Si": 60}, "structure": {"method": "A learned potential's quench, last relaxed in r²SCAN+rVV10 by our DFT code.", "cubic_cell_side_angstrom": 11.946, "positions_angstrom": {"B": [[1.51, 10.34, 3.85], [6.93, 1.28, 9.2], [5.53, 2.35, 5.14], [2.4, 11.16, 11.39], [2.65, 9.15, 3.31], [5.43, 3.78, 7.3], [2.58, 10.65, 2.34], [3.72, 11.78, 1.84], [5.95, 0.79, 4.68], [5.67, 6.17, 6.32], [6.83, 3.08, 9.38], [2.42, 0.77, 11.03], [6.73, 10.69, 8.69], [8.47, 7.01, 9.26], [2.75, 9.11, 1.54], [1.86, 7.84, 2.39], [3.61, 1.55, 1.9], [9.31, 6.21, 3.76], [1.69, 10.3, 0.76], [1.28, 8.48, 0.8], [0.06, 8.19, 2.24], [3.52, 0.72, 0.4], [0.96, 8.56, 3.75], [6.55, 1.91, 1.66], [10.94, 1.5, 9.24], [10.69, 10.7, 4.52], [11.75, 9.88, 3.43]], "N": [[6.46, 6.7, 7.38], [6.27, 0.16, 8.39], [7.97, 0.81, 10.06], [6.02, 4.09, 8.61], [7.46, 6.12, 9.94], [10.46, 2.03, 10.49], [5.39, 2.45, 6.62], [4.69, 6.88, 9.33], [4.01, 5.94, 3.96], [7.78, 3.43, 10.49], [5.3, 3.44, 4.19], [6.2, 9.35, 8.42], [4.96, 4.89, 6.44]], "Si": [[3.35, 4.0, 11.25], [0.17, 4.79, 5.11], [5.87, 10.54, 1.55], [10.9, 3.92, 7.08], [3.05, 9.2, 6.83], [11.92, 7.49, 9.14], [10.02, 6.07, 11.94], [4.57, 8.64, 8.75], [2.17, 11.29, 5.57], [4.16, 9.0, 4.72], [7.79, 0.56, 5.25], [8.19, 10.84, 1.13], [9.45, 1.74, 6.5], [5.39, 7.0, 4.48], [0.75, 8.59, 7.18], [10.42, 6.86, 2.19], [10.91, 0.82, 4.87], [10.5, 4.53, 3.34], [5.87, 3.51, 2.52], [3.12, 6.26, 2.45], [5.55, 0.71, 6.89], [0.68, 11.41, 2.26], [7.47, 6.9, 3.11], [9.94, 7.83, 10.38], [8.57, 11.16, 9.58], [8.75, 2.02, 11.01], [9.0, 8.97, 6.33], [10.14, 2.13, 2.96], [0.51, 2.37, 8.18], [1.08, 1.42, 6.03], [10.98, 10.21, 6.62], [4.85, 2.36, 0.44], [8.44, 1.35, 1.37], [3.33, 9.54, 10.52], [0.36, 7.27, 5.28], [7.43, 8.11, 7.87], [11.8, 2.58, 11.56], [10.14, 0.03, 8.05], [3.68, 6.29, 10.69], [11.58, 9.78, 0.94], [6.6, 5.49, 1.37], [2.09, 2.63, 2.61], [4.49, 8.98, 0.54], [4.11, 4.5, 4.93], [4.73, 6.72, 0.79], [5.43, 0.63, 2.73], [1.83, 2.49, 10.2], [6.1, 5.87, 8.89], [9.98, 7.03, 5.52], [8.68, 10.48, 4.54], [7.91, 5.05, 11.25], [2.01, 3.31, 4.86], [7.48, 9.36, 2.87], [11.65, 4.67, 0.95], [0.13, 1.65, 1.78], [10.09, 6.1, 7.91], [1.75, 7.71, 10.83], [9.57, 9.91, 11.41], [4.47, 11.29, 5.39], [2.08, 4.53, 1.26]]}}, "density": {"method": "It's an input.", "g_per_cm3": 2.1}, "pressure": {"method": "The static pressure at that density, in r²SCAN+rVV10 by our DFT code.", "known_error": "It was within 1.5 GPa of VASP's in 19 films. It depends on the quench, and isn't a prediction of a deposited film's stress.", "gpa": -5.0}, "thermal_conductivity": {"method": "Calculated by the harmonic theory of Allen and Feldman, in r²SCAN+rVV10 without spin, by our plane-wave PAW DFT code. That relaxed the cell's atoms again at its volume, to 0.003 eV/Å, and found its force constants by perturbation theory, at 500 eV and the k-point (¼, ¼, ¼). They were interpolated to 4×4×4 wavevectors. The long-ranged forces of the Born charges are left out in this cell, where the filled and empty levels at that k-point, which may be a defect's, lie within 0.5 eV, and the levels there are smeared by 0.05 eV. A mode's diffusivity sums its couplings to the others by the heat flux, and we gave that sum's delta function a Gaussian's standard deviation of 1.3 meV, which is four spacings of the lower half of the modes. The modes have Bose–Einstein statistics, and the structure is frozen at every temperature. Anharmonicity, the long free paths of sound waves, any electrons' heat and a film's interfaces are left out.", "known_error": "It failed its check, and can read far too low. For 17 films of silicon nitride, silicon and carbon at room temperature, it gave a median 0.7 of the measured value, and 0.4 to 1.0 for eight in ten. It told them apart no better than one constant does. Hydrogenated silicon came out at a third of the measured value, and a bulk diamond-like carbon at under a tenth. Three carbon films read 0.8 to 1.5 at room temperature, and 0.4 to 0.9 at 100 K.", "cautions": ["Some of these results are doubtful; see the notes after them."], "at_300_k_w_per_m_k": 0.729, "along_x_y_and_z_at_300_k_w_per_m_k": [0.631, 0.853, 0.702], "by_temperature_w_per_m_k": {"100 K": 0.398, "150 K": 0.548, "200 K": 0.638, "250 K": 0.693, "300 K": 0.729, "400 K": 0.769, "500 K": 0.79, "600 K": 0.802}, "notes_on_the_results": {"cautions": ["In this cell, halving or doubling the Gaussian changes the value at 100 K by 13%."]}}, "notes_on_the_results": {"remarks": ["The cells that count have small voids, as 2% of their volume lies over 2.5 Å from any atom."]}, "run_times": ["r²SCAN+rVV10 relaxation, perturbation theory and Allen–Feldman sums in our DFT code (100 atoms): 643 s on 16 vCPUs (AMD EPYC)."]}